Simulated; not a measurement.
{"formula": "NaCu2NiCl6", "space_group": "P-1", "property": "magnetic ground state among collinear orders", "method": {"name": "r²SCAN+U (U = 2.4 eV on Ni)", "program": "dft", "known_error": "On oxides and halides with a U in our tests, it told rightly whether a magnet has a net moment or is an antiferromagnet in 158 of 184, missed measured ordered moments by 0.3 μB on average, and gave an order to 10 of 11 that really have none. Its competing phases and elements may have used any of our builds. Put on one zero, their energies agreed within 0.13 meV per atom in nine of ten, but about one magnetic run in fifty ended in another state."}, "notes": ["The moments are spins alone, and a site's is that within a sphere whose radius is about 0.4 of its atom's shortest bond.", "A label such as Cl2 counts that element's sites, in the structure's order.", "r²SCAN binds monovalent Cu in halides too weakly against divalent Cu and the metal, by 0.3 to 0.5 eV for each Cu atom in our tests against measurement. So it makes the real CuCl, CuBr and CuI unstable, and halides with less Cu too stable."], "caution": "Some of these results are doubtful; see the notes after them.", "values": {"magnetic_order": "antiferromagnetic", "kind_of_order_is_decided_in_this_method": true, "net_moment_μB_per_formula_unit": 0.0, "site_moments_μB": {"Cu": [0.35, -0.35], "Ni": [1.68, -1.68], "Cl2": [0.04, -0.04], "Cl3": [0.08, -0.08], "Cl1": [0.08, -0.08]}, "list_of_orders_from_another_structure_or_filling": [{"order": "the ground state's order (spins opposed in 2/3 of the Ni–Ni pairs at 6.16 Å and 2/3 at 7.43 Å)", "energy_meV_per_magnetic_atom": -14.8}, {"order": "spins opposed in 2/3 of the Ni–Ni pairs at 6.16 Å and 1/3 at 7.43 Å", "energy_meV_per_magnetic_atom": -14.2}, {"order": "spins opposed in none of the Ni–Ni pairs at 6.16 Å and all at 7.43 Å", "energy_meV_per_magnetic_atom": -11.3}, {"order": "parallel spins on Ni with Cu opposed", "energy_meV_per_magnetic_atom": 0}]}, "structure": {"cell": {"a": 6.084, "b": 6.107, "c": 7.248, "alpha": 69.73, "beta": 65.39, "gamma": 63.98}, "sites": [["Na", "1a", 0, 0, 0], ["Cu", "2i", 0.1652, 0.1879, 0.4764], ["Ni", "1h", 0.5, 0.5, 0.5], ["Cl", "2i", 0.116, 0.4124, 0.7152], ["Cl", "2i", 0.2381, 0.8813, 0.3063], ["Cl", "2i", 0.4471, 0.7396, 0.7228]], "relaxed_in": "r²SCAN+U (U = 2.4 eV on Ni)", "starting_structure": "a calculated one from the Alexandria database"}, "ground_state": {"method": "r²SCAN+U", "program": "dft", "energy_above_hull_meV_per_atom": 38}, "notes_on_the_results": {"notes": ["By their coarse meshes of k-points, the list's energies can be several meV off.", "The runs in the list of orders had another structure, spin state or filling of the orbitals than the ground state, so their energies don't measure the coupling of its spins.", "The crystal's relaxation began in space group R-3 with 10 atoms in the primitive cell, and didn't keep that symmetry.", "Spins are parallel out to 6.08 Å, and opposed in all of the Ni–Ni pairs at 6.11 Å and in all at 6.46 Å. The spins form alternating (011) layers, 4.6 Å apart.", "This is the lowest state found from 15 collinear starts. The list's distances and energies, per Ni, are from rougher runs with fewer k-points, on the structure to which parallel spins first relaxed. With the two compared states relaxed and with the full k-points, this state lies 7.6 meV per Ni below the state whose large Ni spins are parallel. The list leaves out further states, from −6.8 up.", "Parallel spins gain 167 meV per Ni on leaving the crystal's symmetry, under which the electrons share a degenerate level's orbitals equally. That comes from filling some of those orbitals rather than others, together with the distortion, and mostly from the filling if the atoms hardly move. The comparison of the orders allows for it.", "The electrons with a U may settle in several states, and this is the lowest that a search found in this cell. A run that starts from free atoms' orbitals, with high parallel spins, ends instead in another metallic state. That lies 7 meV per atom above the lowest state that a search of the orbitals finds, with both on a starting guess that a learned potential had relaxed and DFT hadn't.", "The crystal has moments on Cu, which has no U, and in our tests on such compounds so narrow a gap in r²SCAN+U was typically a seventh of HSE06's."]}}